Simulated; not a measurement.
{"formula": "BaCa(BO3)F", "space_group": "Cm", "property": "surface energy and band edges", "of": {"face": "(0 0 1)", "terminations": ["BaF, with 2 O at 1.63 Å beneath it as cut", "Ba2F2, with O at 1.19 Å beneath it as cut"]}, "method": {"name": "r²SCAN on a slab", "program": "dft"}, "notes": ["The cut breaks 11.5 Ba–O (2.78 to 3.00 Å), 4.3 Ca–F (2.22 Å) and 2.9 Ba–F (3.20 Å) bonds per nm², besides 2.9 Ba–F (3.37 Å) contacts, for the two new faces together.", "The slab's two sides differ, so its energy and stress are their means, and any pair of numbers is in the order of the terminations.", "The slab is bare and stoichiometric. A learned potential (PET-OMat) chose its cut.", "The remaining notes are on the crystal's structure and ground state.", "The gap in r²SCAN is typically 20 to 30% too narrow, by our tests."], "caution": "Some of these results are doubtful; see the notes after them.", "structure": {"cell": {"a": 8.765, "b": 15.895, "c": 4.416, "beta": 90.7}, "sites": [["Ba", "2a", 0, 0, 0], ["Ba", "4b", 0.0787, 0.3493, 0.9376], ["Ca", "2a", 0.3355, 0, 0.4915], ["Ca", "4b", 0.4087, 0.3056, 0.438], ["B", "2a", 0.7094, 0, 0.4642], ["B", "4b", 0.2192, 0.1629, 0.4529], ["O", "2a", 0.5911, 0, 0.6681], ["O", "4b", 0.1203, 0.0951, 0.4675], ["O", "4b", 0.1611, 0.244, 0.4469], ["O", "4b", 0.2696, 0.4252, 0.3634], ["O", "4b", 0.3756, 0.1508, 0.445], ["F", "2a", 0.3102, 0, 0.9904], ["F", "4b", 0.4001, 0.3069, 0.9365]], "relaxed_in": "r²SCAN", "starting_structure": "a calculated one from the Alexandria database", "slab": {"atoms": 105, "thickness_A": 22.1, "surface_cell": {"a": 8.76, "b": 9.08, "gamma": 61.1}}}, "values": {"mean_surface_energy_J_per_m2": null, "ionisation_energy_eV": null, "electron_affinity_eV": null}, "ground_state": {"method": "r²SCAN", "program": "dft", "energy_above_hull_meV_per_atom": 7, "magnetic_order": "none"}, "notes_on_the_results": {"notes": ["As cut, the slab has an electric field inside, from a polar cut or from charge that passes between its sides, and it wasn't relaxed. Another termination of this face needn't have one. Such a field tilts a slab's levels, and makes its energy depend on its thickness. So its figures are unreliable, and none is given as a value."], "on_the_method": {"known_error": "None applies, since it gives no value."}}, "run_times": {"this_property": ["The learned potential PET-OMat, first guess at the structure, which DFT may not use (21 atoms): 11 s on 4 vCPUs (AMD EPYC).", "The learned potential PET-OMat, screening and relaxations of candidate slabs, 5 runs (at most 128 atoms): from 3.7 min (1 face) to 19 min (12 faces) on 16 vCPUs, summing to 38 min.", "r²SCAN single point, 26 runs: from 21 s (42 atoms, 36 k-points) to 21 min (210 atoms, 24 k-points, cell with vacuum) on 16 vCPUs, summing to 1.8 h.", "r²SCAN single point, 5 runs: from 33 s to 53 s (both of those: 21 atoms, 60 k-points) on 4 vCPUs (Intel Xeon), summing to 3.5 min.", "r²SCAN relaxation in a fixed cell, 4 runs (cell with vacuum): from 34 s (42 atoms, 8 k-points, 8 steps) to 5.2 min (210 atoms, 2 k-points, 8 steps) on 16 vCPUs, summing to 8.2 min.", "r²SCAN single point with band energies, 2 runs (cell with vacuum): 2.2 min (63 atoms, 15 k-points, bands at 35 k-points) and 16 min (210 atoms, 6 k-points, bands at 14 k-points) on 16 vCPUs (Intel Xeon).", "r²SCAN single point with band energies, 2 runs (21 atoms, bands at 1 k-point): 17 s (20 k-points) and 20 s (32 k-points) on 4 vCPUs (Intel Xeon).", "HSE06 single point with band energies (21 atoms, 20 k-points, bands at 1 k-point): 31 s on 16 vCPUs (Intel Xeon).", "HSE06 single point, 2 runs (cell with vacuum): 71 s (42 atoms, 6 k-points) and 2.6 min (126 atoms, 2 k-points) on 16 vCPUs.", "Together these used 48 vCPU-hours.", "These runs were for 8 cuts of its faces together."]}}